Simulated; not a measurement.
{"formula": "MnO2", "space_group": "P4_2/m", "property": "band gap and magnetic moments under pressure", "method": {"name": "r²SCAN+U (U = 1.7 eV on Mn), from cells of slightly less and more volume with the shape and atoms relaxed, at 0 K", "program": "dft", "known_error": "In our tests of r²SCAN on nine mostly stiff crystals without moments, the gap's dE/d ln V was on average 1.0 eV from the measured one and its dE/dP 7 meV per GPa, though a soft crystal's error per GPa can be many times that, and those tests say nothing of a magnet's slopes."}, "notes": ["The remaining notes are on the crystal's structure and ground state.", "In our tests on oxides, the gap in r²SCAN with a U missed measured ones by 0.5 eV on average, and was about as often too wide as too narrow.", "r²SCAN+U can choose the wrong magnetic order, or give one to a crystal that really has none."], "caution": "The crystal's structure or ground state is in some doubt; see the notes after the results.", "values": {"gap_slope_with_pressure_meV_per_GPa": 19.7, "gap_slope_with_log_volume_eV": -1.81, "least_direct_gap_slope_with_log_volume_eV": -2.08, "log_moment_slope_with_log_volume": 0.5, "hydrostatic_bulk_modulus_GPa": 91.9}, "measured": ["Measured on MnO2 (phase not stated): bulk modulus 340 GPa (polycrystal, adiabatic, Birch-Murnaghan fit, initial density 4.31 g/cm3, shock-wave Hugoniot).", "Measured on MnO2 (pyrolusite, P42/mnm): bulk modulus 260 GPa (isothermal)."], "structure": {"cell": {"a": 9.344, "c": 2.864}, "sites": [["Mn", "2c", 0, 0.5, 0], ["Mn", "4j", 0.2341, 0.0175, 0], ["O", "4j", 0.0842, 0.1525, 0], ["O", "4j", 0.1121, 0.6703, 0], ["O", "4j", 0.4049, 0.9051, 0]], "relaxed_in": "r²SCAN+U (U = 1.7 eV on Mn)", "starting_structure": "a calculated one from the Materials Project"}, "ground_state": {"method": "r²SCAN+U", "program": "dft", "energy_above_hull_meV_per_atom": 27, "band_gap_eV": 2.02, "magnetic_order": "antiferromagnetic"}, "notes_on_the_results": {"notes": ["With 2% less and more volume (steps of 0.02 in ln V), and the shape and atoms relaxed, in the same magnetic order, the pressure changes by +1.90 and −1.77 GPa, which is a bulk modulus of 91.9 GPa. Each 1% of volume changes a by 0.41% and c by 0.18%.", "The r²SCAN+U gap changes by +33 meV when squeezed and by −39 meV when stretched, so dE/d ln V is −1.81 eV and dE/dP is 19.7 meV per GPa.", "The least direct gap changes by +38 meV when squeezed and by −45 meV when stretched, so its dE/d ln V is −2.08 eV and its dE/dP is 22.6 meV per GPa.", "The integral of the spin density's size, which is 1.07 μB per atom, changes by −0.96% when squeezed and by +1.02% when stretched, so d ln m/d ln V is 0.50.", "The remaining notes are on the crystal's structure and ground state.", "The crystal lies 27 meV per atom above another structure of this formula, a measured one (COD 1514234) in space group P4_2/mnm."]}, "run_times": {"this_property": ["r²SCAN+U relaxation in a fixed cell, 5 runs (18 atoms, 144 k-points, spin-polarised): from 22 s (1 step) to 38 s (4 steps) on 16 vCPUs (AMD EPYC), summing to 2.5 min.", "r²SCAN+U single point with band energies, 3 runs (18 atoms, 144 k-points, spin-polarised): from 20 s (bands at 43 k-points) to 33 s (bands at 93 k-points) on 16 vCPUs (AMD EPYC), summing to 83 s.", "Together these used 62 vCPU-minutes."]}}